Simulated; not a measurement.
{"step": "Al(N(CH3)2)Cl2* → Al(N(CH3)2)Cl* + Cl*", "face": "Ni₂Al₃(10-11)", "about": "Part of a network of reactions for the thermal atomic layer deposition of Ni2Al3 on itself. The slab was cut from the crystal at rev-vdW-DF2's lattice (a = 4.023, c = 4.895 Å), and is 8.5 Å thick, with its lowest 56% of atoms held and Al outermost. In rev-vdW-DF2 it had the lowest surface energy of 27 endings of 9 low-index faces that aren't polar, each in its smallest cell, at chemical potentials midway between those of the film's equilibria with its two neighbouring solids. In rev-vdW-DF2's tests of this slab with Cl, CO and an adatom, a finer k-mesh than the energies' moved an energy of adsorption by up to 0.01 eV (0.9%), a wider cell (where the site was the same) by 0.01 eV (0.9%), and more held layers by 0.04 eV (2.9%), where the percentages are of those energies' mean size.", "method": "Plane-wave PAW DFT in our DFT code. rev-vdW-DF2 made the structures and vibrations, from starts that learned potentials proposed, and r²SCAN+rVV10, optB88-vdW and RPBE are single points on those structures. optB88-vdW is close kin to rev-vdW-DF2, so their agreement shows little, and RPBE has no dispersion, so it binds large fragments too weakly. A star marks what is adsorbed. Each fragment is alone in its cell on a clean face, where a film that grows is crowded and rough. Energies are electronic, with no zero-point energy unless they say so. The slab is Al60Ni30, with its lowest 50 atoms held, in a cell of 1.21 nm² by 25 Å, with a dipole correction. Its k-mesh is 2×2 shifted for structures and 3×3 for energies, which are extrapolated from a Gaussian smearing of 0.2 eV. Each energy had a search for lower electronic states. rev-vdW-DF2's also tested for a magnet, and the other methods have spin only where it found one. Wavenumbers are with the slab held still, so by the reduced mass the stretch of a bond to one of its atoms is too low, by up to about half where that atom is much the lighter. Reactants and products are each at their lowest found, and apart, from runs that aren't among those timed here. Free molecules and solids were relaxed in rev-vdW-DF2 too, in cells and meshes of their own, and each method has one cutoff for them and the slab. Atoms count as bonded within 1.22 times the sum of their covalent radii plus 0.1 Å, and hollows of different stacking aren't told apart.", "search": "The learned potential PET-MAD began 18 scans and 40 guesses with the bonds half made, and refined the lowest, which it also tried at 24 other places. Another learned potential climbed from 32 copies of the lowest tops. DFT tried 4 of the lowest paths, and a lower one may exist. Moves between sites and conformers are taken to be faster than the step. One calculator jumped between all these structures, which is the likely cause of any warning on its trajectory's energy.", "known_errors": ["Against 15 barriers of small molecules on Ru, Rh, Ir and NiAl, derived from measurements (three are those of functionals that match molecular beams, one of them RPBE), the mean absolute error was 0.41 eV (46% of the mean size) in rev-vdW-DF2, 0.50 (55%) in r²SCAN+rVV10, 0.35 (39%) in optB88-vdW and 0.16 (18%) in RPBE. On average rev-vdW-DF2 put the 7 from the gas 0.56 eV (77%) too low, the 5 splittings on the surface 0.29 eV (31%) too low and the 3 recombinations 0.28 eV (22%) too high. In rev-vdW-DF2, 29 differences between them of over 0.2 eV (0.87 on average) were 58% off, and 86% had the right sign. So rev-vdW-DF2 missed our pass mark (0.2 eV and 25%, with differences under 50% off and 85% right in sign). RPBE met it. Trends between faces are barely tested. No measured case had a halogen, a precursor or a large ligand, or was on Mo or a silicide.", "In all 26 whole reactions that were checked against tabulated enthalpies (of metal halides, carbonyls and RuO₄), all four methods put the way from the gaseous precursor to the film too far uphill, by a mean 1.6 to 1.9 eV a molecule (47% to 57% of the mean size). Their spread doesn't show this error, and how it's shared among the steps is unknown.", "A random 162 steps were searched again on PET-MAD alone, about three times as hard and from another seed. In rev-vdW-DF2 its top was over 0.1 eV lower (about 14% of a typical barrier) in 24, and that much higher in 11. Only 10 of the lower ones were converged saddles that lead to the products, and those were at most 0.5 eV lower.", "As a test of the program alone, VASP made r²SCAN+rVV10 single points on the same structures for 1099 steps of smaller fragments without spin. Its barriers differed from our DFT code's by a mean 0.004 eV (0.6% of their mean size), and by at most 0.03."], "outcome": "The top is a saddle that was converged on DFT's forces, with a negative curvature along its mode. DFT relaxations from its two sides gave the structures before and after it. Those could stop at 0.05 eV/Å, so either may be a shelf and no true minimum.", "top_above_the_reactants_eV": {"rev-vdW-DF2": 0.35, "r²SCAN+rVV10": 0.41, "optB88-vdW": 0.35, "RPBE": 0.32, "range": "0.09 eV, 25% of their mean size (0.06 eV without RPBE)"}, "top_above_the_free_molecule_eV": {"rev-vdW-DF2": -2.54, "r²SCAN+rVV10": -2.62, "optB88-vdW": -2.64, "RPBE": -1.47, "range": "1.17 eV, 50% of their mean size (0.10 eV without RPBE)", "signs": "agree"}, "reaction_energy_eV": {"rev-vdW-DF2": 0.04, "r²SCAN+rVV10": -0.01, "optB88-vdW": 0.1, "RPBE": -0.05, "range": "0.15 eV, of values near zero (0.11 eV without RPBE)", "signs": "differ, but only by RPBE's"}, "rates": {"about": "By transition-state theory, at kT/h over the highest in free energy of the top and the two sides, with no tunnelling, diffusion or count of equivalent paths. Where two fragments meet, a constant is per site, and is to be multiplied by both coverages. The adsorbate's atoms vibrate harmonically on a rigid slab, with imaginary modes and those under 50 cm⁻¹ raised to that, which understates the entropy of what is loosely bound.", "°C": [200, 300, 400], "forward": {"rev-vdW-DF2_zero_point_change_to_the_top_eV": -0.02, "rev-vdW-DF2_prefactor_over_the_top_at_300_°C_per_s": "9.1e+12", "log10_rate_constant_per_s": {"rev-vdW-DF2": [9.4, 10.1, 10.5], "r²SCAN+rVV10": [8.8, 9.5, 10.1], "optB88-vdW": [9.4, 10.1, 10.5], "RPBE": [9.8, 10.3, 10.8], "range": [1.0, 0.8, 0.7], "range_without_RPBE": [0.6, 0.6, 0.4]}}, "backward": {"rev-vdW-DF2_zero_point_change_to_the_top_eV": -0.01, "rev-vdW-DF2_prefactor_over_the_top_at_300_°C_per_s": "3.5e+12", "log10_rate_constant_per_s": {"rev-vdW-DF2": [9.3, 9.9, 10.3], "r²SCAN+rVV10": [8.1, 8.9, 9.5], "optB88-vdW": [10.0, 10.4, 10.7], "RPBE": [8.6, 9.3, 9.8], "range": [1.9, 1.5, 1.2], "range_without_RPBE": [1.9, 1.5, 1.2]}}, "from_the_gas": {"about": "Of an ideal gas that is trapped at every collision, and then either leaves or takes this step, on 15 sites a nm².", "collisions_per_site_and_s_at_10_Pa": [6800.0, 6200.0, 5700.0], "log10_chance_per_collision": {"rev-vdW-DF2": [0.0, 0.0, 0.0], "r²SCAN+rVV10": [0.0, 0.0, 0.0], "optB88-vdW": [0.0, 0.0, 0.0], "RPBE": [0.0, 0.0, 0.0], "range": [0.0, 0.0, 0.0], "range_without_RPBE": [0.0, 0.0, 0.0]}}}, "in_rev-vdW-DF2": {"apart": {"Al(N(CH3)2)Cl2*": "Al to 2 Al; N to 1 Al; Cl to 1 Al", "Al(N(CH3)2)Cl*": "Al to 4 Al; N to 1 Al", "Cl*": "Cl to 2 Al"}, "along_the_path": {"before": {"eV_against_the_top_on_the_structures_mesh": -0.34, "parting_Al1–Cl12_Å": 2.35, "bonded": "Al to 2 Al; N to 1 Al; Cl to 1 Al"}, "top": {"eV_against_the_top_on_the_structures_mesh": 0.0, "parting_Al1–Cl12_Å": 3.47, "bonded": "Al to 2 Al; N to 1 Al; Cl to 1 Al"}, "after": {"eV_against_the_top_on_the_structures_mesh": -0.2, "parting_Al1–Cl12_Å": 5.27, "bonded": "Al to 4 Al; N to 1 Al; Cl to 2 Al"}}, "at_the_top": {"bonds_to_the_slab_Å": {"Al1–Al(s)": [2.49, 3.06], "N6–Al(s)": [2.03], "Cl12–Al(s)": [2.22]}, "own_bonds_Å": {"Al1–N6": 1.97, "C2–N6": 1.49, "N6–C7": 1.49, "Al1–Cl11": 2.13}, "bader_charge_e": -1.56, "bader_charges_e": {"Al1": 1.01, "C2": 0.28, "N6": -1.5, "C7": 0.26, "Cl11": -0.82, "Cl12": -0.85}, "work_function_eV": {"clean": 3.87, "with_it": 4.32}, "largest_move_of_a_slab_atom_Å": 0.39, "wavenumbers_cm-1": "55i 49 61 68 74 103 127 174 185 209 238 253 264 268 334 464 494 526 871 1000 1072 1076 1136 1195 1383 1409 1413 1432 1434 1449 2893 2913 2953 2974 2982 3010", "structure_Å": "Al1 0.00 0.00 2.31; C2 -2.84 -0.03 2.87; H3 -2.90 0.95 2.38; H4 -2.63 0.13 3.94; H5 -3.82 -0.53 2.78; N6 -1.77 -0.86 2.25; C7 -1.71 -2.14 3.02; H8 -2.67 -2.67 2.95; H9 -0.91 -2.78 2.64; H10 -1.50 -1.93 4.09; Cl11 0.31 0.73 4.29; Cl12 1.80 -2.96 2.42; Al(s) -1.96 -1.16 0.25; Al(s) 0.96 -0.24 0.02; Al(s) 1.47 -3.18 0.23"}}, "notes": ["No barrier was sought between the gas and its adsorbed state."], "run_times": ["a search for a fragment's poses with the learned potential PET-MAD (102 atoms): 884 s on 16 vCPUs (AMD EPYC).", "a search for a step's saddles with the learned potential PET-MAD (102 atoms): 791 s on 16 vCPUs (Intel Xeon).", "rev-vdW-DF2 search for a saddle and its ends in our DFT code, with the learned potential PET-MAD choosing the steps, 2 runs (102 atoms): 417 to 559 s each on 16 vCPUs (AMD EPYC).", "rev-vdW-DF2 relaxation of a slab in our DFT code (90 atoms): 31 s on 16 vCPUs (AMD EPYC).", "rev-vdW-DF2 single point on a slab in our DFT code, with a search for lower electronic states, 3 runs (90 to 102 atoms): 43 to 650 s each on 16 vCPUs (Intel Xeon).", "r²SCAN+rVV10 single point on a slab in our DFT code, with a search for lower electronic states, 2 runs (90 to 102 atoms): 135 to 179 s each on 16 vCPUs (AMD EPYC).", "optB88-vdW single point on a slab in our DFT code, with a search for lower electronic states, 2 runs (90 to 102 atoms): 32 to 76 s each on 16 vCPUs (AMD EPYC, Intel Xeon).", "RPBE single point on a slab in our DFT code, with a search for lower electronic states, 2 runs (90 to 102 atoms): 42 to 43 s each on 16 vCPUs (AMD EPYC).", "searches for saddles and their ends with a learned potential, and not DFT (102 atoms): 20 s on one shared H100.", "rev-vdW-DF2 force constants of an adsorbate by finite differences in our DFT code, 2 runs (102 atoms): 586 to 1,423 s each on 16 vCPUs (Intel Xeon)."]}